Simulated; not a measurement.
{"subject": "A step of wet etching: the Ti–O bond of Ti(OH)₃–OTi(OH)₃, attacked in water by water, with no further water molecules", "context": "The cluster is a free molecule that stands for one site of TiO₂, with no lattice to hold it. A metal starts with at most four neighbours here, fewer than it has in many solids, and so may react far more easily than its film. Its levels include its uptake of water, which is taken to be fast, so they aren't like for like with a nonmetal's. It can take up only the case's own few waters, which it shares with any second metal, so it may still have too few. The etchant is met in rinses and every aqueous bath. Clusters and etchants are crossed systematically, so this needn't be a workable etch, and one step's rate isn't a film's etch rate.", "cluster_smiles": "[OH][Ti]([OH])([OH])[O:2][Ti:1]([OH])([OH])[OH]", "etchant_smiles": "[OH2:3]", "numbered_atoms": "1 is the centre, 2 leaves it, and 3 or an atom like it attacks. Protons on N, O, S and halogens are free to move, so the names are of the starting forms.", "total_charge": 0, "method": {"search": "A learned potential (OrbMol-v2), with a correction for the solvent that we fitted to DFT, searched at random for the complexes, intermediates and saddles, with protons passing directly or by way of the other molecules. It kept only paths on which the named etchant breaks the named bond, though a water may bind the centre too, and which leave the cluster's other bonds whole. So an attack by another of the molecules, on another bond or on a capping group may be faster. It also left out structures with a further bridge to a metal, which can be much lower. Most of that search ran on a quicker network that we taught to copy the potential, which then refined the lowest. A second search tried more of the waters on each metal, and other ways of sharing them and their protons, at the minima and saddles of the likelier paths, and a third did so again at those that then seemed to decide the barrier. DFT converged those that seemed clearly lower, and ωB97M-V chose among them. B3LYP-D4 binds each of a metal's ligands about 10 kJ/mol more weakly than ωB97M-V. That, and its liking for H₃O⁺, were then allowed for in choosing those forms, the paths and the side wells. All structures are closed shells, so no path by way of radicals, or of the solid's own electrons and holes, was searched.", "structures_and_vibrations": "B3LYP-D4 in PySCF, in a C-PCM continuum of water with SMD's radii (but at least 2 Å for metals), then converged the lowest candidates, followed each saddle downhill to both its ends by relaxations in short steps, and gave the vibrations, by differences of its forces. Its basis is def2-SVP on H to F, and def2-TZVP on heavier atoms without the main groups' f functions, with diffuse functions on N, chalcogens and halogens. Every structure, vibration and energy here is from DFT or beyond. ", "energies": "Final energies are single points by PySCF, in the def2-TZVPD basis with density fitting, in SMD's continuum of water at 25 °C, with SMD18's radii for Br and I and at least 2 Å for each metal. Elements past Kr have def2's scalar-relativistic core potentials, and there is no other relativity, no spin–orbit coupling and no counterpoise correction. The second continuum is C-PCM, with 1.2 times the van der Waals radii (1.32 Å for H, and at least 2.4 Å for metals) and no surface tensions. The values in a vacuum are on the same structures. There most ions with two or more negative charges don't bind their last electrons, which only the basis holds in. CCSD(T) is a composite estimate of its basis limit in a vacuum, with ωB97M-V's solvation energy added: Hartree–Fock in quadruple zeta, MP2's correlation extrapolated from triple and quadruple zeta (both by PySCF), and Psi4's DLPNO-CCSD(T) less its local MP2 in triple zeta, with its normal cut-offs, but for a tight one on pairs and looser ones on triples. The bases are jun-cc-pV(n+d)Z for H, B to F and Al to Cl, cc-pwCVnZ for the d block, and aug-cc-pwCVnZ less its highest diffuse shell for the heavier p block, with core potentials from Cu on. The d block's outer cores and the heavier p block's d shells are correlated, and other cores are frozen. On 14 small reactions of ours, the local approximation was 0.014 eV (0.6% of their mean size) from canonical CCSD(T) on average, and at most 0.04 eV (3%), and bound every complex a little too weakly.", "charges_and_bond_orders": "Charges, Wiberg's bond orders (both in intrinsic atomic orbitals) and frontier levels are ωB97M-V's in SMD. Atoms are numbered by their lines in that point's own structure, and angles are in degrees.", "free_energies": "A free energy adds to each method's energy the zero-point and thermal terms of a rigid rotor and harmonic oscillator, with Grimme's free-rotor entropy for soft modes, at 1 mol/L. Each state is the lowest arrangement that was found for it, with no symmetry number or entropy of conformers, so values are for one bond. Changes of conformer and of hydrogen bonds, the moves of protons away from an intermediate's centre or within the reactants' and products' complexes, and a metal's uptake of water are all taken to be fast.", "barriers_and_rates": "The barrier is the largest rise in free energy along the path, from the separate reactants, their complex, or any intermediate that is reached before that rise's top. B3LYP-D4, with estimated thermal terms, judges which minima off the path are so reached. But where such a minimum seemed deep enough to raise the barrier, and its way in lay within about 30 kJ/mol of that top, ωB97M-V at 25 °C settles it for all methods. Every method's barrier is along the path that is lowest by ωB97M-V, which needn't be its own lowest. Rates are Eyring's, with no tunnelling or recrossing. The continuum is that of pure water at 25 °C at every temperature, which is a rough stand-in for a hot or concentrated bath, and its own entropy is counted in the energy. Bringing molecules together costs a gas's entropy here, so a barrier from the separate reactants probably grows too fast with temperature, by roughly 15 kJ/mol in 100 K, and these rates give no reliable activation energy."}, "known_errors": "These calculations missed their check against measurements, in every method. On 31 measured rates of molecules in water, ωB97M-V's barriers are 13 kJ/mol (17%) off on average, which is over a hundredfold in rate. It orders 49 of 53 clearly different pairs of molecules' rates rightly, but its differences are about as far off as the measured ones are large. Against 19 etch rates of Si, Ge and their compounds, each taken as one site's barrier, it's 27 kJ/mol (30%) off, and orders only 16 of 21 clear pairs rightly, so it doesn't predict selectivities. Its 22 activation energies are 30 kJ/mol (51%) too low on average. No molecule tested an oxidation, fluoride's attack on Si, or any bond of Si or Ge but Si–O, and nothing tested HfO₂, ZrO₂, a low-k film or any III–V compound but AlN. For metals, ωB97M-V's barriers are 15 kJ/mol (29%) too low on average for eight exchanges on dissolved Al and Ga. Against nine etch rates of metals' oxides they are 44 (54%) too low, and order only 8 of 14 clear pairs rightly. In our own tests, three new searches in place of the one, with an earlier and less thorough way of following them up, moved 102 barriers by 4 kJ/mol (6%) on average, 13 of them by over 10, and by at most 26. Converging and vibrating the structures again in a triple-zeta basis on every atom moved 21 smaller cases' barriers by 1.2 kJ/mol (1.4%) on average, and by at most 4. The forces leave out the grid's response. Adding it, on a finer grid, moved 34 structures' free energies by 0.3 kJ/mol on average (0.4% of a typical barrier), and by at most 3.", "separate_reactants": {"about": "The zero of every level is the cluster alone at 1 mol/L, and the etchant together with its waters at 55.3 mol/L, each in the continuum. Its metal has taken up no more water there, so the other levels include any that it then binds.", "cluster": {"centre": "Ti6", "centre's_charge": 1.53, "centre's_neighbours": [{"atoms": "Ti6–O5", "group": "O(Ti), which leaves", "length_ang": 1.803, "bond_order": 0.99, "charge": -0.75, "hydrogen_bonds_accepted": 0}, {"atoms": "Ti6–O7", "group": "OH", "length_ang": 1.813, "bond_order": 0.99, "charge": -0.79, "hydrogen_bonds_accepted": 0, "angle_from_the_leaving_atom": 113}, {"atoms": "Ti6–O8", "group": "OH", "length_ang": 1.843, "bond_order": 0.87, "charge": -0.8, "hydrogen_bonds_accepted": 1, "angle_from_the_leaving_atom": 102}, {"atoms": "Ti6–O9", "group": "OH", "length_ang": 1.822, "bond_order": 0.96, "charge": -0.8, "hydrogen_bonds_accepted": 0, "angle_from_the_leaving_atom": 112}], "highest_filled_eV": -11.124, "lowest_empty_eV": 0.459}, "etchant_with_its_waters": {"molecules": "H₂O", "highest_filled_eV": -11.678}}, "mechanism": "hydrolysis, in which the metal's uptake of water isn't counted as a step of its own", "lowest_path_found": [{"point": "the reactants' complex", "molecules": "Ti₂H₆O₇ + H₂O", "free_energy_at_25_C_kJ_per_mol": {"ωB97M-V": 4.6, "PBE0-D3(BJ)": -1.4, "r²SCAN-D4": -0.9, "LC-ωPBE-D3(BJ)": 4.1, "ωB97M-V in C-PCM": -0.5}, "energy_without_thermal_terms_by_ωB97M-V_kJ_per_mol": -25.7, "centre": "Ti6", "centre's_charge": 1.53, "centre's_neighbours": [{"atoms": "Ti6–O5", "group": "O(Ti), which leaves", "length_ang": 1.786, "bond_order": 1.04, "charge": -0.75, "hydrogen_bonds_accepted": 0}, {"atoms": "Ti6–O7", "group": "OH", "length_ang": 1.821, "bond_order": 0.96, "charge": -0.8, "hydrogen_bonds_accepted": 0, "angle_from_the_leaving_atom": 112}, {"atoms": "Ti6–O8", "group": "OH", "length_ang": 1.819, "bond_order": 0.98, "charge": -0.79, "hydrogen_bonds_accepted": 0, "angle_from_the_leaving_atom": 112}, {"atoms": "Ti6–O9", "group": "OH", "length_ang": 1.851, "bond_order": 0.84, "charge": -0.8, "hydrogen_bonds_accepted": 1, "angle_from_the_leaving_atom": 106}]}, {"point": "saddle 1", "what": "Between the two ends of its descents, Ti6–O5 breaks.", "unstable_mode_per_cm": "75i", "that_mode_mostly_changes": ["O5–Ti6"], "free_energy_at_25_C_kJ_per_mol": {"ωB97M-V": 45.8, "PBE0-D3(BJ)": 47.4, "r²SCAN-D4": 42.6, "LC-ωPBE-D3(BJ)": 48.7, "ωB97M-V in C-PCM": 44.3}, "energy_without_thermal_terms_by_ωB97M-V_kJ_per_mol": 10.0, "centre": "Ti6", "centre's_charge": 1.52, "centre's_neighbours": [{"atoms": "Ti6–O5", "group": "OH(Ti), which leaves", "length_ang": 2.867, "bond_order": 0.07, "charge": -0.77, "hydrogen_bonds_accepted": 0}, {"atoms": "Ti6–O7", "group": "OH", "length_ang": 1.813, "bond_order": 1.02, "charge": -0.77, "hydrogen_bonds_accepted": 0, "angle_from_the_leaving_atom": 176}, {"atoms": "Ti6–O8", "group": "OH", "length_ang": 1.803, "bond_order": 1.02, "charge": -0.79, "hydrogen_bonds_accepted": 0, "angle_from_the_leaving_atom": 77}, {"atoms": "Ti6–O9", "group": "OH", "length_ang": 1.862, "bond_order": 0.82, "charge": -0.81, "hydrogen_bonds_accepted": 1, "angle_from_the_leaving_atom": 76}, {"atoms": "Ti6–O10", "group": "OH", "length_ang": 1.834, "bond_order": 0.93, "charge": -0.81, "hydrogen_bonds_accepted": 0, "angle_from_the_leaving_atom": 74}]}, {"point": "the products' complex", "molecules": "2 TiH₄O₄", "free_energy_at_25_C_kJ_per_mol": {"ωB97M-V": 34.1, "PBE0-D3(BJ)": 29.7, "r²SCAN-D4": 29.5, "LC-ωPBE-D3(BJ)": 34.5, "ωB97M-V in C-PCM": 40.5}, "energy_without_thermal_terms_by_ωB97M-V_kJ_per_mol": -1.0, "centre": "Ti6", "centre's_charge": 1.54, "centre's_neighbours": [{"atoms": "Ti6–O5", "group": "OH(Ti), which leaves", "length_ang": 3.839, "bond_order": 0, "charge": -0.79, "hydrogen_bonds_accepted": 1}, {"atoms": "Ti6–O7", "group": "OH", "length_ang": 1.822, "bond_order": 0.99, "charge": -0.79, "hydrogen_bonds_accepted": 0}, {"atoms": "Ti6–O8", "group": "OH", "length_ang": 1.798, "bond_order": 1.04, "charge": -0.79, "hydrogen_bonds_accepted": 0}, {"atoms": "Ti6–O9", "group": "OH", "length_ang": 1.865, "bond_order": 0.8, "charge": -0.82, "hydrogen_bonds_accepted": 1}, {"atoms": "Ti6–O10", "group": "OH", "length_ang": 1.807, "bond_order": 1.01, "charge": -0.8, "hydrogen_bonds_accepted": 0}]}], "barrier": {"at_25_C_kJ_per_mol": {"ωB97M-V": 45.8, "PBE0-D3(BJ)": 48.8, "r²SCAN-D4": 43.5, "LC-ωPBE-D3(BJ)": 48.7, "ωB97M-V in C-PCM": 44.8}, "range_over_the_methods_kJ_per_mol": 5.3, "that_range_as_percent_of_ωB97M-V's_barrier": 12, "by_ωB97M-V_it_runs": "from the separate reactants to saddle 1", "its_parts_by_ωB97M-V_kJ_per_mol": {"energy_in_a_vacuum": -7.0, "the_continuum": 17.0, "zero_point_energy": 7.1, "thermal_enthalpy": -4.1, "minus_T_times_entropy": 32.7}, "the_same_rise_by_the_structures'_B3LYP-D4_kJ_per_mol": 49.2}, "rates": [{"celsius": 25, "barrier_by_ωB97M-V_kJ_per_mol": 45.8, "log10_of_the_rate_per_second_in_pure_water": {"ωB97M-V": 4.8, "PBE0-D3(BJ)": 4.2, "r²SCAN-D4": 5.2, "LC-ωPBE-D3(BJ)": 4.3, "ωB97M-V in C-PCM": 5.0}}, {"celsius": 80, "barrier_by_ωB97M-V_kJ_per_mol": 51.7, "log10_of_the_rate_per_second_in_pure_water": {"ωB97M-V": 5.2, "PBE0-D3(BJ)": 5.0, "r²SCAN-D4": 5.7, "LC-ωPBE-D3(BJ)": 4.8, "ωB97M-V in C-PCM": 5.4}}, {"celsius": 160, "barrier_by_ωB97M-V_kJ_per_mol": 60.1, "log10_of_the_rate_per_second_in_pure_water": {"ωB97M-V": 5.7, "PBE0-D3(BJ)": 5.5, "r²SCAN-D4": 6.1, "LC-ωPBE-D3(BJ)": 5.4, "ωB97M-V in C-PCM": 5.9}}], "net_reaction": {"about": "That bond's reaction with the neutral reagent, between separate molecules in the continuum with no explicit water, each at 1 mol/L but for water, which is pure. Against eight measured equilibria, ωB97M-V's net reactions are 28 kJ/mol (109%) too favourable for the four in which HF replaces a borate's OH, and 6 (47%) off on average for the rest.", "smiles": "O + [OH][Ti]([OH])([OH])[O][Ti]([OH])([OH])[OH] >> [OH][Ti]([OH])([OH])[OH] + [OH][Ti]([OH])([OH])[OH]", "free_energy_at_25_C_kJ_per_mol": {"ωB97M-V": 10.6, "PBE0-D3(BJ)": 14.3, "r²SCAN-D4": 14.1, "LC-ωPBE-D3(BJ)": 12.0, "CCSD(T)": 25.3, "ωB97M-V in C-PCM": 9.7}, "energy_without_thermal_terms_by_ωB97M-V_kJ_per_mol": 41.7}, "starts_in_the_search": 11801, "series": ["M(OH)₃–OM(OH)₃, in which what changes is the element M", "Ti(OH)₃–OTi(OH)₃ with each etchant"], "structures_ang": {"the separate cluster": ["O -1.790 0.089 1.139", "Ti -1.067 1.429 0.166", "O -0.587 2.858 1.194", "O -2.197 2.038 -1.131", "O 0.405 0.627 -0.563", "Ti 1.207 -0.985 -0.468", "O 2.856 -0.917 0.282", "O 0.030 -1.947 0.574", "O 1.415 -1.752 -2.107", "H -1.312 -0.775 1.121", "H -0.229 2.789 2.094", "H -2.827 1.477 -1.610", "H 3.134 -0.312 0.989", "H 0.258 -2.747 1.076", "H 0.703 -1.872 -2.757"], "the reactants' complex": ["O 2.038 -0.926 -0.642", "Ti 0.619 -1.849 -0.094", "O -0.224 -2.681 -1.489", "O 1.073 -3.137 1.125", "O -0.539 -0.653 0.678", "Ti -1.576 0.791 0.503", "O -2.754 0.613 -0.874", "O -2.576 1.105 1.990", "O -0.422 2.200 0.174", "O 2.098 1.704 -0.716", "H 2.114 0.080 -0.675", "H -0.112 -2.428 -2.419", "H 1.894 -3.112 1.643", "H -2.530 0.245 -1.745", "H -2.308 0.897 2.900", "H -0.724 3.119 0.097", "H 1.201 1.947 -0.373", "H 2.726 2.084 -0.083"], "saddle 1": ["O 0.560 2.099 -3.046", "Ti 0.618 1.043 -1.567", "O 1.766 -0.392 -1.750", "O 1.057 1.996 -0.104", "O -0.955 0.228 -1.137", "Ti -0.675 -1.122 1.376", "O -0.629 -1.993 2.966", "O 0.636 -1.844 0.371", "O -0.337 0.661 1.794", "O -2.397 -1.426 0.824", "H 0.447 3.063 -3.041", "H 2.733 -0.325 -1.692", "H 0.608 1.644 0.714", "H 0.182 -2.369 3.347", "H 1.117 -1.453 -0.396", "H -0.220 0.925 2.721", "H -2.668 -1.328 -0.102", "H -1.843 0.593 -1.279"], "the products' complex": ["O 0.544 1.845 -0.297", "Ti 0.364 0.794 -1.738", "O 0.750 1.728 -3.232", "O 1.461 -0.678 -1.531", "O -1.344 0.104 -1.753", "Ti -0.419 -0.977 1.812", "O -0.860 -1.883 3.331", "O 1.053 -1.617 1.002", "O -0.031 0.816 2.143", "O -1.841 -1.038 0.699", "H 0.347 1.556 0.637", "H 1.042 2.653 -3.285", "H 2.343 -0.754 -1.929", "H -0.224 -2.358 3.891", "H 1.283 -1.365 0.069", "H -0.621 1.369 2.681", "H -1.773 -0.644 -0.208", "H -2.074 0.449 -2.292"]}, "run_times": ["search by a learned potential (OrbMol-v2) plus a model of solvation, 4 runs (15 to 18 atoms): 144 to 819 s each on 16 vCPUs (AMD EPYC, Intel Xeon).", "convergence of saddles, with the descents to their ends, by B3LYP-D4 in C-PCM water, in PySCF (18 atoms): 522 s on 8 vCPUs (AMD EPYC).", "relaxation of the lowest candidates by B3LYP-D4 in C-PCM water, in PySCF, 3 runs (15 to 18 atoms): 377 to 441 s each on 8 vCPUs (AMD EPYC, Intel Xeon).", "vibrations by B3LYP-D4 in C-PCM water, in PySCF, 4 runs (15 to 18 atoms): 313 to 556 s each on 16 vCPUs (AMD EPYC).", "def2-TZVPD single points in PySCF, in four functionals in SMD water, and in ωB97M-V also in C-PCM and a vacuum, 6 runs (3 to 18 atoms): 18 to 710 s each on 4 vCPUs (AMD EPYC, Intel Xeon).", "search by a learned potential (OrbMol-v2) plus a model of solvation, 2 runs (3 to 9 atoms): 10 to 205 s each on 4 vCPUs (AMD EPYC, Intel Xeon).", "relaxation of the lowest candidates by B3LYP-D4 in C-PCM water, in PySCF, 2 runs (3 to 9 atoms): 17 to 163 s each on 4 vCPUs (AMD EPYC).", "vibrations by B3LYP-D4 in C-PCM water, in PySCF, 2 runs (3 to 9 atoms): 7 to 149 s each on 4 vCPUs (AMD EPYC)."]}